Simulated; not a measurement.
{"formula": "Rb5GaAs2", "space_group": "R-3m", "property": "plasma frequency and Fermi velocity", "method": {"name": "r²SCAN+rVV10", "program": "The DFT code and BoltzTraP2 26.3.1", "known_error": "In our tests on 28 metals, its plasma frequencies missed the measured ones by 13% in the median and were mostly too high, most of all in the magnets Fe and FeSn, at 1.7 and 2.6 times the measured."}, "notes": ["BoltzTraP2 interpolated the bands from 140 irreducible k-points. The sums over the Fermi surface are at 300 K, without spin–orbit coupling. The plasma frequency is Drude's, unscreened. All electrons are taken to have one mean free path λ, which isn't calculated. Correlations that make electrons heavier are left out."], "values": {"plasma_frequency_eV": 2.2, "rms_fermi_velocity_1e5_m_per_s": 5.54, "resistivity_times_mean_free_path_1e-16_ohm_m2": 59.1, "lowest_plasma_frequency_eV": 2.17, "highest_plasma_frequency_eV": 2.25, "resistivity_times_mean_free_path_along_best_axis_1e-16_ohm_m2": 57.3, "resistivity_times_mean_free_path_along_worst_axis_1e-16_ohm_m2": 63.0}, "structure": {"cell": {"a": 5.845, "c": 46.337}, "sites": [["Rb", "3a", 0, 0, 0], ["Rb", "6c", 0, 0, 0.1369], ["Rb", "6c", 0, 0, 0.2508], ["Ga", "3b", 0, 0, 0.5], ["As", "6c", 0, 0, 0.4511]], "relaxed_in": "r²SCAN+rVV10", "starting_structure": "a calculated one from the Alexandria database"}, "ground_state": {"method": "r²SCAN+rVV10", "program": "dft", "energy_above_hull_meV_per_atom": 133, "magnetic_order": "none"}, "notes_on_the_results": {"notes": ["The plasma frequency is 2.17 eV in the ab plane and 2.25 along c, with a root mean square of 2.20. On their own k-mesh, these sums have 0.34 states per eV and atom at the Fermi level.", "The resistivity times λ is 57.3 × 10⁻¹⁶ Ω m² in the ab plane and 63.0 along c, with a harmonic mean of 59.1."]}, "run_times": {"this_property": ["r²SCAN+rVV10 single point with band energies (8 atoms, 98 k-points, bands at 21 k-points): 24 s on 4 vCPUs (Intel Xeon).", "r²SCAN+rVV10 single point with band energies, 4 runs (8 atoms, 98 k-points): from 16 s (bands at 66 k-points) to 23 s (bands at 320 k-points) on 16 vCPUs (Intel Xeon), summing to 77 s.", "BoltzTraP2, band interpolation and Boltzmann transport, 3 runs (8 atoms, 3 bands): from 2 s (21 irreducible k-points) to 3 s (140 irreducible k-points) on 4 vCPUs (AMD EPYC), summing to 7 s.", "Together these used 23 vCPU-minutes."]}}